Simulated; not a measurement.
{"material": "amorphous SiO₂/largely crystalline HfO₂ with an oxide layer of 50% Be and 50% Nb, at 10.9×10¹⁴ cations/cm²", "family": "thinner and thicker dipole layers between amorphous silica and largely crystalline hafnia", "design": {"dopant": "Nb", "codopant": "Be", "share": 50, "cations": 12}, "added_cations_1e14_per_cm2": {"Be": 5.44, "Nb": 5.44}, "method": "Learned potentials made this structure. NEP89 quenched the two films, and PET-MAD relaxed them, and then, with every mass set to 25 u, melted the middle of the stack at 5000 K, held it at 3200 K for 4.5 ps, cooled it to 1400 K in 9 ps and then to 100 K, and relaxed it. r²SCAN at 500 eV (PAW, Γ point, dipole correction) then relaxed it for up to 12 steps, towards 0.12 eV/Å. Atoms tagged 0 stayed where the potentials put them, and those tagged 2 moved as one body. The undoped stacks' and crystalline oxides' values were calculated beforehand in the DFT code, with the same PAW files. A threshold shift is the vacuum step of a blank, which is the same stack with a layer of HfO₂, less this stack's. The blank's layer has as many cations as this one. What HSE06 adds to the blank is taken from a blank with eight. No cell was tested for whether bonds still join the silica to the hafnia.", "check_against_measurements": "At this dose the method failed its check. With La, Al and Y, mean shifts from the blank were 0.37 V off, where predicting no shift gives 0.29, though the three came out in the measured order. From the stack with no layer, which wasn't the check's zero, they were 0.20 V off. The measured values were interpolated or scaled from other doses, and the other elements and quantities are unchecked at this one. No measured shift was compared for Be. No measured shift was compared for Nb.", "limits": "There is no silicon channel, gate metal or fixed charge, and the layer was put at the interface by hand. The potentials have no explicit long-range electrostatics. PET-MAD's energies favour large dipoles more than r²SCAN's do, so it probably exaggerates differences between layers. The slab's free faces can set its gap. The melt's height is fixed by an assumed volume for each oxide, which the added thickness mostly repeats.", "note": "This is one small glass. Its step scatters from glass to glass by 0.6 to 1.2 V, depending on the layer, so only the mean of many is a prediction. A state's shares are as the DFT code divides it among the atoms, and another division would give other shares.", "zero_of_the_shifts": "The blank only adds HfO₂ to HfO₂, which should shift nothing, yet its vacuum step lies 0.41 ± 0.05 V from that of the stack with no layer, for an unknown cause. So the zero of these shifts is unsure by about that much, and those from the blank were mostly more negative than the measured ones. This layer's mean shift is negative from the blank and positive from the stack with no layer, so the calculation doesn't show which way it moves a threshold.", "threshold_shift_of_all_cells_V": {"mean": -0.128, "standard_error": 0.07, "cells": 126, "mean_from_the_stack_with_no_layer": 0.292}, "r2SCAN": {"vacuum_step_hafnia_less_silica_eV": -2.048, "slab_gap_eV": 3.528, "highest_filled_state_shares": {"O": 0.94, "Si": 0.03, "Hf": 0.0, "Nb": 0.0, "Be": 0.03}, "lowest_empty_state_shares": {"O": 0.32, "Si": 0.01, "Hf": 0.03, "Nb": 0.63, "Be": 0.01}, "threshold_shift_V": 0.11, "largest_force_left_eV_per_angstrom": 0.098, "dopants": {"Be": {"effective_coordination_number": 3.38, "oxygen_bond_angstrom": 1.59, "share_of_its_oxygens_on_Si": 0.17, "share_of_its_oxygens_on_Hf": 0.56}, "Nb": {"effective_coordination_number": 4.64, "oxygen_bond_angstrom": 1.917, "share_of_its_oxygens_on_Si": 0.31, "share_of_its_oxygens_on_Hf": 0.42}}, "Si_O_Si_bridges": 41, "oxygens_on_one_Si": 14, "O_O_bonds": 0}, "structure_from_the_learned_potentials": {"cell_angstrom": [10.5, 10.5, 30.0], "elements": "O O Si O O O O Si O O O Si O O O Si O Si Si O O O O O O O Si O Si Si O O O Si O O Si O Si O Si O O O O Si O O Si O Si O O O O Si O O Si O O Si Si O O Si Si O Si Si O O O Hf O Hf O Hf Hf Hf Hf Hf O O O O O Hf O O O O O O O Hf O Hf O Hf O Hf O O Hf O Hf O Hf O O O Hf O O O O Hf O O O O O Hf O Hf Hf O O O Hf O Hf O O O O Hf O Hf O O O O O Nb Be Be Nb O O O Nb Nb O O Nb O O O Nb Be O O O O O O O O Be Be O O Be O O", "tags": "011101100111100111110100110110010101000001100110000011000111101100001101111222121222221211121211222122211122121111222122121211211211111122222121111111111111111111111111111111111", "positions_angstrom": [[8.967, 6.445, 8.387], [6.808, 5.216, 11.332], [2.332, 2.765, 11.76], [4.976, 6.611, 10.076], [9.405, 0.626, 8.273], [8.644, 2.227, 12.491], [7.38, 10.382, 15.959], [9.169, 3.607, 6.518], [5.308, 5.463, 5.56], [4.077, 3.55, 17.149], [8.651, 6.224, 12.889], [8.222, 5.969, 11.35], [2.191, 9.965, 12.454], [7.286, 8.563, 8.151], [1.901, 3.538, 7.8], [0.866, 9.185, 13.076], [3.635, 1.9, 11.358], [2.06, 4.366, 9.162], [9.68, 10.382, 9.646], [0.524, 8.588, 11.565], [4.008, 9.13, 7.64], [3.656, 4.657, 9.272], [6.119, 5.39, 7.992], [0.86, 5.498, 9.06], [8.539, 0.305, 10.684], [5.558, 2.037, 19.059], [3.455, 10.267, 8.635], [5.53, 1.453, 16.324], [1.62, 9.676, 10.92], [6.698, 5.622, 6.44], [3.082, 10.198, 5.478], [6.336, 1.736, 11.053], [2.336, 0.606, 7.812], [7.659, 1.11, 11.783], [7.866, 4.524, 6.093], [10.404, 10.365, 13.708], [9.377, 0.523, 6.646], [7.292, 7.122, 6.084], [1.704, 3.716, 6.198], [3.676, 7.601, 5.344], [1.979, 0.696, 6.217], [2.807, 9.425, 9.877], [5.675, 7.375, 12.472], [3.804, 6.419, 7.524], [4.608, 0.813, 9.158], [3.854, 4.466, 13.684], [7.298, 0.068, 12.955], [8.884, 2.026, 6.194], [8.414, 7.812, 9.062], [9.402, 3.874, 8.103], [4.685, 5.792, 8.715], [0.396, 0.261, 6.069], [1.728, 3.509, 10.469], [2.571, 3.718, 13.026], [2.661, 4.949, 5.635], [9.754, 5.168, 9.008], [0.123, 4.007, 5.836], [9.285, 5.042, 10.559], [4.31, 2.483, 15.906], [4.54, 5.004, 12.319], [7.967, 7.392, 10.568], [7.172, 8.71, 6.517], [8.172, 6.59, 14.383], [1.023, 1.894, 12.225], [8.358, 9.813, 6.148], [4.127, 9.036, 6.023], [3.829, 6.07, 5.941], [2.122, 2.226, 5.641], [5.45, 6.083, 11.559], [4.886, 1.001, 10.811], [5.762, 9.239, 5.851], [9.655, 8.82, 9.234], [10.078, 1.772, 20.098], [7.218, 3.075, 19.342], [0.236, 4.434, 20.975], [3.747, 9.411, 23.121], [0.246, 5.53, 24.601], [1.994, 1.574, 24.224], [7.089, 8.304, 19.049], [7.243, 4.167, 23.131], [5.619, 5.836, 20.557], [1.996, 6.826, 24.229], [8.986, 5.577, 22.649], [7.248, 7.975, 24.656], [8.983, 0.326, 22.638], [0.245, 7.972, 24.652], [3.739, 9.814, 20.94], [0.245, 4.164, 23.126], [6.015, 10.028, 18.69], [0.114, 7.134, 17.885], [7.106, 9.565, 20.955], [5.498, 8.296, 22.84], [1.736, 6.442, 16.305], [1.994, 5.576, 22.646], [0.088, 6.947, 20.666], [0.486, 8.459, 19.366], [7.243, 2.722, 24.653], [7.245, 9.413, 23.121], [8.992, 3.05, 22.837], [8.993, 5.683, 20.585], [8.994, 8.296, 22.837], [0.244, 9.412, 23.122], [7.24, 0.28, 24.595], [8.94, 4.285, 19.12], [5.896, 9.191, 13.163], [0.303, 9.766, 21.054], [8.991, 1.576, 24.223], [5.494, 3.05, 22.84], [2.219, 0.628, 20.549], [5.497, 5.579, 22.647], [8.969, 2.08, 15.425], [1.415, 10.176, 18.885], [0.219, 3.227, 18.906], [1.923, 2.582, 19.795], [3.747, 0.277, 24.594], [1.997, 3.047, 22.834], [0.246, 2.72, 24.646], [8.909, 0.28, 20.51], [5.492, 0.327, 22.636], [3.746, 7.971, 24.651], [7.394, 6.921, 20.613], [1.996, 8.297, 22.837], [3.89, 8.86, 17.478], [5.497, 6.826, 24.234], [1.431, 9.497, 16.366], [3.842, 3.031, 19.313], [5.493, 1.573, 24.224], [9.326, 8.81, 16.234], [5.516, 4.572, 18.97], [0.237, 0.279, 24.594], [5.506, 0.469, 20.474], [3.051, 1.442, 15.807], [1.845, 5.745, 20.516], [0.587, 2.84, 14.653], [7.192, 4.403, 20.992], [10.034, 4.132, 16.899], [7.242, 5.53, 24.611], [8.994, 6.827, 24.233], [3.742, 2.719, 24.653], [3.745, 4.163, 23.128], [1.992, 0.324, 22.641], [1.543, 4.885, 18.688], [3.745, 5.529, 24.603], [3.7, 4.754, 20.808], [8.224, 1.503, 18.242], [10.205, 1.752, 13.501], [7.814, 8.851, 15.839], [3.853, 7.466, 18.411], [5.316, 9.692, 16.736], [3.64, 5.639, 14.706], [7.964, 6.444, 18.089], [0.653, 0.258, 10.195], [0.366, 7.907, 15.958], [7.566, 1.616, 16.523], [3.949, 1.833, 20.946], [2.396, 7.353, 19.407], [2.0, 0.595, 17.179], [9.015, 9.148, 19.184], [4.069, 6.23, 17.355], [7.528, 8.082, 14.44], [8.4, 5.178, 16.832], [4.767, 4.928, 17.585], [5.17, 7.394, 19.43], [0.944, 7.992, 14.124], [7.327, 1.616, 20.75], [7.24, 3.629, 17.14], [7.302, 5.469, 15.227], [4.966, 10.128, 11.661], [9.469, 6.404, 15.416], [0.646, 1.935, 17.248], [10.373, 2.845, 16.024], [3.218, 6.151, 16.033], [3.342, 1.076, 18.434], [4.635, 3.25, 14.527], [1.233, 6.036, 17.674], [4.955, 9.491, 14.897], [6.617, 8.32, 16.958]]}, "structure_after_r2SCAN": {"cell_angstrom": [10.5, 10.5, 30.0], "elements": "O O Si O O O O Si O O O Si O O O Si O Si Si O O O O O O O Si O Si Si O O O Si O O Si O Si O Si O O O O Si O O Si O Si O O O O Si O O Si O O Si Si O O Si Si O Si Si O O O Hf O Hf O Hf Hf Hf Hf Hf O O O O O Hf O O O O O O O Hf O Hf O Hf O Hf O O Hf O Hf O Hf O O O Hf O O O O Hf O O O O O Hf O Hf Hf O O O Hf O Hf O O O O Hf O Hf O O O O O Nb Be Be Nb O O O Nb Nb O O Nb O O O Nb Be O O O O O O O O Be Be O O Be O O", "tags": "011101100111100111110100110110010101000001100110000011000111101100001101111222121222221211121211222122211122121111222122121211211211111122222121111111111111111111111111111111111", "positions_angstrom": [[8.967, 6.445, 8.387], [6.752, 5.215, 11.291], [2.28, 2.764, 11.738], [4.944, 6.638, 10.064], [9.405, 0.626, 8.273], [8.583, 2.245, 12.466], [7.214, 10.439, 15.979], [9.169, 3.607, 6.518], [5.308, 5.463, 5.56], [3.87, 3.607, 17.095], [8.528, 6.222, 12.894], [8.168, 5.966, 11.332], [2.136, 9.95, 12.461], [7.286, 8.563, 8.151], [1.901, 3.538, 7.8], [0.784, 9.179, 13.032], [3.598, 1.906, 11.366], [2.056, 4.367, 9.155], [9.668, 10.384, 9.644], [0.506, 8.56, 11.522], [4.008, 9.13, 7.64], [3.649, 4.662, 9.282], [6.119, 5.39, 7.992], [0.86, 5.498, 9.06], [8.52, 0.3, 10.684], [5.308, 2.123, 19.02], [3.455, 10.267, 8.635], [5.366, 1.51, 16.292], [1.604, 9.663, 10.909], [6.698, 5.622, 6.44], [3.082, 10.198, 5.478], [6.302, 1.743, 11.046], [2.336, 0.606, 7.812], [7.621, 1.106, 11.766], [7.866, 4.524, 6.093], [10.316, 10.366, 13.639], [9.377, 0.523, 6.646], [7.292, 7.122, 6.084], [1.704, 3.716, 6.198], [3.676, 7.601, 5.344], [1.979, 0.696, 6.217], [2.799, 9.425, 9.875], [5.644, 7.378, 12.457], [3.804, 6.419, 7.524], [4.608, 0.813, 9.158], [3.75, 4.507, 13.65], [7.246, 0.068, 12.94], [8.884, 2.026, 6.194], [8.414, 7.812, 9.062], [9.402, 3.874, 8.103], [4.685, 5.792, 8.715], [0.396, 0.261, 6.069], [1.691, 3.484, 10.435], [2.478, 3.758, 12.979], [2.661, 4.949, 5.635], [9.754, 5.168, 9.008], [0.123, 4.007, 5.836], [9.26, 5.054, 10.559], [4.141, 2.53, 15.875], [4.481, 5.035, 12.311], [7.947, 7.396, 10.561], [7.172, 8.71, 6.517], [8.007, 6.619, 14.365], [0.977, 1.89, 12.214], [8.358, 9.813, 6.148], [4.127, 9.036, 6.023], [3.829, 6.07, 5.941], [2.122, 2.226, 5.641], [5.406, 6.092, 11.539], [4.852, 1.018, 10.803], [5.762, 9.239, 5.851], [9.65, 8.821, 9.238], [9.878, 1.83, 20.092], [6.963, 3.156, 19.292], [-0.032, 4.52, 20.915], [3.47, 9.511, 23.06], [-0.031, 5.63, 24.54], [1.717, 1.675, 24.163], [6.848, 8.379, 19.009], [6.966, 4.267, 23.07], [5.359, 5.923, 20.498], [1.719, 6.927, 24.168], [8.708, 5.678, 22.588], [6.97, 8.075, 24.594], [8.706, 0.427, 22.577], [-0.032, 8.073, 24.59], [3.467, 9.902, 20.884], [-0.032, 4.264, 23.065], [5.798, 10.112, 18.636], [-0.085, 7.198, 17.828], [6.847, 9.654, 20.902], [5.221, 8.397, 22.779], [1.535, 6.458, 16.251], [1.717, 5.676, 22.584], [-0.174, 7.03, 20.606], [0.226, 8.538, 19.306], [6.966, 2.822, 24.592], [6.968, 9.513, 23.06], [8.715, 3.151, 22.776], [8.726, 5.774, 20.508], [8.717, 8.397, 22.776], [-0.033, 9.512, 23.061], [6.962, 0.38, 24.534], [8.694, 4.341, 19.063], [5.828, 9.206, 13.133], [0.034, 9.832, 20.994], [8.714, 1.677, 24.162], [5.216, 3.151, 22.778], [1.952, 0.728, 20.497], [5.219, 5.679, 22.586], [8.825, 2.088, 15.375], [1.164, 10.25, 18.833], [-0.024, 3.275, 18.86], [1.681, 2.674, 19.743], [3.47, 0.377, 24.533], [1.72, 3.148, 22.773], [-0.032, 2.82, 24.585], [8.653, 0.367, 20.443], [5.215, 0.428, 22.574], [3.468, 8.072, 24.59], [7.13, 7.009, 20.582], [1.718, 8.398, 22.776], [3.691, 8.947, 17.408], [5.22, 6.926, 24.173], [1.265, 9.529, 16.317], [3.592, 3.12, 19.268], [5.216, 1.673, 24.163], [9.167, 8.866, 16.169], [5.282, 4.661, 18.913], [-0.04, 0.38, 24.533], [5.24, 0.551, 20.408], [2.894, 1.473, 15.791], [1.582, 5.826, 20.453], [0.491, 2.837, 14.658], [6.932, 4.493, 20.932], [9.811, 4.144, 16.856], [6.965, 5.63, 24.55], [8.717, 6.928, 24.172], [3.465, 2.82, 24.592], [3.468, 4.264, 23.067], [1.715, 0.425, 22.58], [1.294, 4.945, 18.639], [3.468, 5.63, 24.542], [3.442, 4.848, 20.757], [8.049, 1.597, 18.218], [10.141, 1.759, 13.467], [7.654, 8.901, 15.824], [3.631, 7.552, 18.342], [5.137, 9.766, 16.671], [3.49, 5.675, 14.668], [7.772, 6.498, 18.105], [0.64, 0.255, 10.197], [0.2, 7.948, 15.903], [7.409, 1.69, 16.479], [3.692, 1.925, 20.898], [2.152, 7.417, 19.34], [1.814, 0.629, 17.144], [8.764, 9.228, 19.122], [3.851, 6.294, 17.307], [7.388, 8.122, 14.425], [8.21, 5.232, 16.824], [4.548, 4.991, 17.528], [4.922, 7.486, 19.381], [0.802, 7.987, 14.085], [7.076, 1.7, 20.692], [7.016, 3.687, 17.085], [7.115, 5.525, 15.22], [4.911, 10.138, 11.639], [9.285, 6.429, 15.415], [0.461, 1.97, 17.222], [10.202, 2.86, 15.987], [3.019, 6.193, 15.976], [3.109, 1.131, 18.439], [4.507, 3.283, 14.501], [1.042, 6.111, 17.639], [4.837, 9.557, 14.833], [6.428, 8.375, 16.915]]}, "run_times": ["melt and quench of 2 cells with the learned potential PET-MAD, 64 runs (177 atoms): 2,100 to 5,420 s each on 4 vCPUs (AMD EPYC, Intel Xeon).", "r²SCAN relaxation, 127 runs (177 atoms): 115 to 738 s each on 16 vCPUs (AMD EPYC, Intel Xeon).", "HSE06 single point, 4 runs (177 atoms): 435 to 541 s each on 16 vCPUs (AMD EPYC)."]}